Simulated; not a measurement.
{"formula": "TaMoCo", "space_group": "Ima2", "property": "relaxed structure and formation energy", "method": {"name": "r²SCAN", "program": "dft", "known_error": "On alloys and other crystals with few anions or none in our tests, it missed measured formation enthalpies by 0.05 eV per atom and volumes by 1.5% on average. Its competing phases and elements may have used any of our builds. Put on one zero, their energies agreed within 0.13 meV per atom in nine of ten, but about one magnetic run in fifty ended in another state."}, "notes": ["A learned potential took the relaxation's first steps, and DFT finished it. No distortion of lower symmetry was looked for, except any that an order of spins or orbitals brings, so the crystal may be unstable against one.", "The values with spin–orbit coupling rest on a further run, with no atom moved. All the others leave it out.", "The hull is built from a list of measured and predicted phases of these elements, in the same method. Most of those were relaxed by a learned potential and then loosely by DFT, which in a few left the potential's cell as it was.", "In our tests the cohesive energies of 22 transition metals missed by 0.4 eV per atom on average, and a compound carries its elements' errors in proportion.", "The states at the Fermi level are averaged over about 0.1 eV.", "The formation energy is relative to bcc Ta, bcc Mo and ferromagnetic fcc Co (lower in r²SCAN than its usual form).", "Our list of phases has no other structure of this formula, so none was compared.", "r²SCAN puts the magnetic metals Cr, Fe and Co too low in energy beside many of their compounds, so one that has been made can seem unstable, most of all where that element is among its competing phases. In our tests, the formation energies of CoSb, Co₂P, Zr₂Co, HfCo₂, FeGe, FeSi and Cr₃Si lay about 0.1 to 0.2 eV per atom above measured ones, but those of Pt's alloys with Cr or Fe (CrPt₃, FePt, FePt₃ and Fe₃Pt) lay about as far below."], "structure": {"cell": {"a": 4.855, "b": 5.998, "c": 6.005}, "sites": [["Ta", "4b", 0.25, 0.1589, 0], ["Mo", "4b", 0.25, 0.6609, 0.1809], ["Co", "4a", 0, 0, 0.3419]], "relaxed_in": "r²SCAN", "before_relaxation": {"source": "a calculated one from the Alexandria database", "space_group": "Ima2", "cell": {"a": 4.869, "b": 6.046, "c": 6.05}, "sites": [["Ta", "4b", 0.25, 0.1591, 0], ["Mo", "4b", 0.25, 0.6607, 0.1819], ["Co", "4a", 0, 0, 0.3422]]}}, "values": {"formation_energy_eV_per_atom": -0.052, "energy_above_hull_meV_per_atom": 108, "cohesive_energy_eV_per_atom": 6.16, "band_gap_eV": 0.0, "states_at_fermi_level_per_eV_per_atom": 1.0, "unenhanced_sommerfeld_coefficient_mJ_per_K2_per_mol_of_atoms": 2.36, "density_g_per_cm3": 12.75, "volume_Å3_per_atom": 14.57, "magnetic_order": "none", "formation_energy_with_spin_orbit_eV_per_atom": -0.059, "band_gap_with_spin_orbit_eV": 0.0, "states_at_fermi_level_with_spin_orbit_per_eV_per_atom": 0.99, "dimensions_of_bonding": 3, "is_polar": true, "nearest_neighbours_Å": {"Co–Co": 2.43, "Mo–Co": 2.56, "Ta–Co": 2.56}, "neighbours": {"Ta": "4 Co (2 at 2.56 and 2 at 2.57 Å), 7 Mo at 2.71 to 3.20 Å and 4 Ta (2 at 3.09 and 2 at 3.20 Å)", "Mo": "4 Co at 2.56 Å, 7 Ta at 2.71 to 3.20 Å and 4 Mo (2 at 3.10 and 2 at 3.19 Å)", "Co": "2 Co at 2.43 Å, 4 Mo at 2.56 Å and 4 Ta (2 at 2.56 and 2 at 2.57 Å)"}, "lowest_mixture_of_other_formulas": [{"formula": "TaMo2", "space_group": "I4/mmm", "share_of_atoms": 0.5, "formation_energy_eV_per_atom": -0.182, "structure_is_from": "OQMD"}, {"formula": "TaCo", "space_group": "Pm-3m", "share_of_atoms": 0.333, "formation_energy_eV_per_atom": -0.207, "structure_is_from": "the Materials Project"}, {"formula": "Co", "share_of_atoms": 0.167}], "energy_above_that_mixture_meV_per_atom": 108}, "notes_on_the_results": {"notes": ["No lower state came from starting with parallel or opposed spins."]}, "run_times": {"relaxation_and_ground_state": ["The learned potential PET-OMat, first guess at the structure, which DFT may not use (6 atoms): 8 s on 4 vCPUs (Intel Xeon).", "r²SCAN single point, 8 runs (6 atoms): from 7 s (96 k-points, spin-polarised) to 25 s (500 k-points, spin-polarised, light settings) on 4 vCPUs (AMD EPYC), summing to 2.0 min.", "r²SCAN single point, 4 runs (12 atoms, spin-polarised, light settings): from 18 s (250 k-points) to 30 s (256 k-points) on 16 vCPUs (AMD EPYC), summing to 89 s.", "r²SCAN relaxation (6 atoms, 500 k-points, 6 steps): 18 s on 4 vCPUs (AMD EPYC).", "r²SCAN single point with band energies (6 atoms, 500 k-points, bands at 390 k-points): 11 s on 16 vCPUs (AMD EPYC).", "r²SCAN single point with density of states (6 atoms, 6×6×6 k-mesh, 12×12×12 k-mesh for the density of states): 17 s on 4 vCPUs (AMD EPYC).", "r²SCAN+SOC single point with density of states (6 atoms, 6×6×6 k-mesh, 12×12×12 k-mesh for the density of states): 24 s on 16 vCPUs (AMD EPYC).", "Together these used 44 vCPU-minutes."]}}